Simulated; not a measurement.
{"formula": "BeSiN2", "space_group": "Pna2_1", "property": "the elastic constants, and the bulk, shear and Young's moduli", "method": {"name": "small strains, starting from the crystal as relaxed in r²SCAN", "program": "our DFT code", "run_in": "r²SCAN", "as_run": ["Our DFT code strained the relaxed crystal, in r²SCAN."], "in_general": "The cell is strained slightly along each independent direction, its atoms are relaxed, and the elastic constants are read from the stresses, in the ground state's own method and magnetic order. The moduli are Hill's means for a dense polycrystal at 0 K. They say how a perfect crystal gives at first, and nothing of when it yields or breaks. Our DFT code, VASP or ABINIT gives the forces and stresses, and our own scripts fit the constants to them. Outside our DFT code they also relax the atoms, and they correct VASP's stress for its cutoff."}, "notes": ["Our DFT code strained the relaxed crystal, in r²SCAN."], "values": {"bulk_modulus_in_GPa": 236, "shear_modulus_in_GPa": 188, "Young's_modulus_in_GPa": 446}, "structure": {"cell": {"a": 4.971, "b": 5.741, "c": 4.673}, "sites": [["Be", "4a", 0.083, 0.1253, 0], ["Si", "4a", 0.0851, 0.6251, -0.0003], ["N", "4a", 0.0847, 0.1281, 0.3795], ["N", "4a", 0.0791, 0.6221, 0.374]], "relaxed_in": "r²SCAN", "starting_structure": "a measured one from the Crystallography Open Database"}, "notes_on_the_results": {"notes": ["Elastic constants in GPa (atoms relaxed under strains of about 1%, x along a and y in the plane of a and b): C₁₁ = 527, C₁₂ = 125, C₁₃ = 79.3, C₂₂ = 490, C₂₃ = 78.3, C₃₃ = 542, C₄₄ = 168, C₅₅ = 160, C₆₆ = 196.", "A polycrystal, by Hill's mean: bulk modulus 236 GPa, shear modulus 188 GPa, Young's modulus 446 GPa, Poisson's ratio 0.19."]}, "run_times": {"this_calculation": ["Our DFT code, r²SCAN relaxation in a fixed cell for the elastic constants, 3 runs (16 atoms, 150 k-points, 5 steps): 8 to 15 s each on 16 vCPUs (AMD EPYC), summing to 36 s.", "Our DFT code, r²SCAN relaxation in a fixed cell for the elastic constants, 3 runs (16 atoms, 150 k-points): from 15 s (5 steps) to 16 s (4 steps) on 4 vCPUs, summing to 46 s.", "Together these used 13 vCPU-minutes."]}}